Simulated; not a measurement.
{"formula": "La3Pt4As4", "space_group": "Immm", "property": "relaxed structure and formation energy", "method": {"name": "r²SCAN", "program": "our DFT code", "known_error": "On compounds other than oxides and halides in our tests, it missed measured formation enthalpies by 0.06 eV per atom and volumes by 1.6% on average. Its competing phases and elements may have used any of our builds. Put on one zero, their energies agreed within 0.13 meV per atom in nine of ten, but about one magnetic run in fifty ended in another state."}, "notes": ["A learned potential took the relaxation's first steps, and DFT finished it. No distortion of lower symmetry was looked for, except any that an order of spins or orbitals brings, so the crystal may be unstable against one.", "The values with spin–orbit coupling rest on a further run, with no atom moved. All the others leave it out. In our tests on six compounds, our DFT code and VASP differed by 0.01 eV per atom on average in the coupling's effect on the formation energy.", "The hull is built from a list of measured and predicted phases of these elements, in the same method. Most of those were relaxed by a learned potential and then loosely by DFT, which in a few left the potential's cell as it was.", "In our tests the cohesive energies of 22 transition metals missed by 0.4 eV per atom on average, and a compound carries its elements' errors in proportion.", "The states at the Fermi level are averaged over about 0.1 eV.", "A label such as La1 counts that element's sites, in the structure's order.", "The formation energy is relative to double hcp La, fcc Pt and black As (not its usual form).", "Our list of phases has no other structure of this formula, so none was compared."], "values": {"formation_energy_eV_per_atom": -1.199, "energy_above_hull_meV_per_atom": 103, "cohesive_energy_eV_per_atom": 5.38, "band_gap_eV": 0.0, "states_at_fermi_level_per_eV_per_atom": 0.34, "unenhanced_sommerfeld_coefficient_mJ_per_K2_per_mol_of_atoms": 0.81, "density_g_per_cm3": 10.55, "volume_Å3_per_atom": 21.42, "magnetic_order": "none", "formation_energy_with_spin_orbit_eV_per_atom": -1.178, "band_gap_with_spin_orbit_eV": 0.0, "states_at_fermi_level_with_spin_orbit_per_eV_per_atom": 0.38, "dimensions_of_bonding": 3, "is_polar": false, "nearest_neighbours_Å": {"Pt–As": 2.44, "La–Pt": 3.2}, "neighbours": {"La1": "4 Pt at 3.21 Å and 8 As at 3.33 Å", "La2": "8 Pt (2 at 3.20, 4 at 3.37 and 2 at 3.40 Å) and 6 As (4 at 3.25 and 2 at 3.28 Å) [LaAs₆ trigonal prism; 1 more As at 3.90 Å]", "Pt1": "4 As (2 at 2.54 and 2 at 2.63 Å), 4 Pt at 3.07 Å and 4 La (2 at 3.20 and 2 at 3.40 Å) [PtAs₄ tetrahedron, angles 107 to 119°]", "Pt2": "3 As (2 at 2.44 and 1 at 2.49 Å) and 6 La (2 at 3.21 and 4 at 3.37 Å) [PtAs₃ trigonal plane]", "As1": "2 Pt at 2.44 Å, 1 As at 2.61 Å and 6 La (2 at 3.28 and 4 at 3.33 Å)", "As2": "5 Pt (1 at 2.49, 2 at 2.54 and 2 at 2.63 Å) and 4 La at 3.25 Å"}, "lowest_mixture_of_other_formulas": [{"formula": "LaPtAs", "space_group": "P6_3/mmc", "share_of_atoms": 0.776, "formation_energy_eV_per_atom": -1.473, "structure_is_by_analogy": true}, {"formula": "PtAs2", "space_group": "Pa-3", "share_of_atoms": 0.147, "formation_energy_eV_per_atom": -0.592, "structure_is_from": "the Materials Project"}, {"formula": "La2Pt8As", "space_group": "Amm2", "share_of_atoms": 0.077, "formation_energy_eV_per_atom": -0.944, "structure_is_by_analogy": true}], "energy_above_that_mixture_meV_per_atom": 103}, "structure": {"cell": {"a": 4.287, "b": 4.378, "c": 25.111}, "sites": [["La", "2a", 0, 0, 0], ["La", "4j", 0.5, 0, 0.3491], ["Pt", "4i", 0, 0, 0.2545], ["Pt", "4j", 0.5, 0, 0.0949], ["As", "4i", 0, 0, 0.4481], ["As", "4j", 0.5, 0, 0.1939]], "relaxed_in": "r²SCAN", "before_relaxation": {"source": "a calculated one from the Alexandria database", "space_group": "Immm", "cell": {"a": 4.282, "b": 4.4, "c": 25.313}, "sites": [["La", "2a", 0, 0, 0], ["La", "4j", 0.5, 0, 0.349], ["Pt", "4i", 0, 0, 0.2535], ["Pt", "4j", 0.5, 0, 0.095], ["As", "4i", 0, 0, 0.4484], ["As", "4j", 0.5, 0, 0.1937]]}}, "notes_on_the_results": {"notes": ["Through its 8 As, La1 shares faces with 4 La, edges with 8 La and 4 Pt, and corners with 8 La and 8 Pt. Through its 6 As, La2 shares faces with 2 La, edges with 4 La and 8 Pt, and corners with 8 La (La–As–La 136 to 141°) and 8 Pt. Through its 4 As, Pt1 shares edges with 4 La and 4 Pt, and corners with 8 La and 8 Pt (Pt–As–Pt 109 to 125°). Through its 3 As, Pt2 shares edges with 6 La, and corners with 4 La and 6 Pt (Pt–As–Pt 121 to 127°).", "No lower state came from starting with parallel or opposed spins."]}, "run_times": {"relaxation_and_ground_state": ["The learned potential PET-MAD, first guess at the structure, which DFT may not use (11 atoms): 34 s on 4 vCPUs (AMD EPYC).", "Our DFT code, r²SCAN single point, 8 runs (11 atoms): from 9 s (200 k-points, light settings) to 41 s (400 k-points) on 4 vCPUs, summing to 2.9 min.", "Our DFT code, r²SCAN single point, 4 runs (22 atoms, spin-polarised, light settings): from 11 s (64 k-points) to 47 s (100 k-points) on 16 vCPUs, summing to 1.8 min.", "Our DFT code, r²SCAN relaxation (11 atoms, 144 k-points, 6 steps): 12 s on 16 vCPUs (AMD EPYC).", "Our DFT code, r²SCAN single point with band energies (11 atoms, 200 k-points, bands at 171 k-points): 31 s on 16 vCPUs (Intel Xeon).", "Our DFT code, r²SCAN single point with density of states (11 atoms, 147 k-points, 1,176-point k-mesh for the density of states): 24 s on 16 vCPUs (Intel Xeon).", "Our DFT code, r²SCAN+SOC single point with density of states (11 atoms, 147 k-points, 1,176-point k-mesh for the density of states): 57 s on 16 vCPUs (Intel Xeon).", "Together these used 76 vCPU-minutes."]}}